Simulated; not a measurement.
{"formula": "Y2IrPt3Si4", "space_group": "P-4m2", "property": "electric field gradients and quadrupole couplings", "method": {"name": "r²SCAN", "program": "dft", "known_error": "These runs use's own PAW data, which differ from the ground state's."}, "notes": ["The gradients are for atoms at rest. Vzz is the tensor's principal value of largest size. A coupling is the size of eQVzz/h, for the isotope's tabulated quadrupole moment Q (Stone, IAEA, INDC(NDS)-0833, 2021). A site's number counts its element's sites in the structure's order.", "Spin–orbit coupling is left out, which can move the gradients at and beside Ir and Pt. In our tests it moved some heavy elements' by next to nothing, and Bi's in Bi₂Se₃ by over half."], "caution": "Some of these results are doubtful; see the notes after them.", "values": {"sites": {"Y": {"Vzz_1e21_V_per_m2": 3.38, "asymmetry": 0.22}, "Ir": {"Vzz_1e21_V_per_m2": -17.5, "asymmetry": 0.0, "Vzz_axis": "along c", "isotope": "191Ir", "quadrupole_coupling_size_MHz": 346, "highest_NQR_line_MHz": 173}, "Pt1": {"Vzz_1e21_V_per_m2": -9.11, "asymmetry": 0.0}, "Pt2": {"Vzz_1e21_V_per_m2": 0.67, "asymmetry": 0.2}, "Si1": {"Vzz_1e21_V_per_m2": -2.31, "asymmetry": 0.0}, "Si2": {"Vzz_1e21_V_per_m2": -2.38, "asymmetry": 0.0}, "Si3": {"Vzz_1e21_V_per_m2": 1.41, "asymmetry": 0.89}}}, "structure": {"cell": {"a": 4.085, "c": 10.099}, "sites": [["Y", "2g", 0, 0.5, 0.2511], ["Ir", "1a", 0, 0, 0], ["Pt", "1b", 0.5, 0.5, 0], ["Pt", "2g", 0, 0.5, 0.6279], ["Si", "1c", 0.5, 0.5, 0.5], ["Si", "1d", 0, 0, 0.5], ["Si", "2g", 0, 0.5, 0.8648]], "relaxed_in": "r²SCAN", "starting_structure": "a calculated one from the Alexandria database"}, "ground_state": {"method": "r²SCAN", "program": "dft", "energy_above_hull_meV_per_atom": 10, "magnetic_order": "none"}, "notes_on_the_results": {"notes": ["By Löwdin's projections in the DFT code, Ir's d orbitals hold 8.09 electrons, and dxy + dx²−y² − (dxz + dyz)/2 − dz² is −0.14, with z along the axis of Vzz. These counts move charge from anions to cations, so they compare only between sites with like neighbours, and to about 0.03 electron. A positive imbalance makes Vzz more positive, but uneven p orbitals, which aren't counted, often outweigh it.", "The gradient at Pt1 and Pt2 is what is left of large parts that cancel.", "The gradient at Ir is less sure than the known error says.", "At Y, Pt1, Pt2, Si1, Si2 and Si3, a coarser mesh of k-points may change the gradient by up to a quarter, or by 0.04 × 10²¹ V/m² where it is small.", "We haven't compared a gradient at Pt1 and Pt2 with measurement, so the known error doesn't cover it.", "Where the asymmetry is near 1, Vzz's sign and axis say little."]}, "run_times": {"this_property": ["r²SCAN single point with electric field gradients (10 atoms, 2,312 k-points): 2.5 min on 4 vCPUs (Intel Xeon).", "r²SCAN single point with electric field gradients on a coarser k-mesh as a check (10 atoms, 1,152 k-points): 74 s on 4 vCPUs (Intel Xeon).", "r²SCAN single point (10 atoms, 576 k-points): 32 s on 4 vCPUs (AMD EPYC).", "Together these used 17 vCPU-minutes."]}}